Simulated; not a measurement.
{"formula": "AcON", "space_group": "C2/m", "property": "refractive index and optical absorption", "method": {"name": "r²SCAN by independent particles, moved to HSE06's gap, without excitons, local fields, phonons or spin–orbit coupling", "program": "dft", "known_error": "We have no test on magnets, and in our tests on 54 other crystals with direct gaps over 1.2 eV, it missed the refractive index measured below the gap by 3% on average."}, "notes": ["The onsets share the error of HSE06's gap. We have no test on such magnets, and in our tests on 44 magnetic insulators of 3d metals HSE06 missed the measured gap by 0.7 eV on average.", "The remaining notes are on the crystal's structure and ground state.", "r²SCAN can choose the wrong magnetic order, or give one to a crystal that really has none."], "caution": "Some of these results are doubtful; see the notes after them.", "values": {"refractive_index_at_long_wavelengths": 2.39, "electronic_permittivity": 5.72, "refractive_index_at_589_nm": 3.35, "refractive_index_at_589_nm_by_polarisation": {"perpendicular to the ab plane": 2.21, "along b": 3.23, "along a": 4.31}, "birefringence_at_long_wavelengths": 0.671, "birefringence_at_589_nm": 2.105, "abbe_number": null, "onset_of_direct_absorption_at_1_per_μm_eV": 2.01, "onset_above_band_gap_eV": 0.06, "onset_of_direct_absorption_at_10_per_μm_eV": 2.29, "direct_absorption_at_589_nm_per_μm": 3.2, "efficiency_of_an_ideal_solar_cell_0.5_μm_thick_by_direct_absorption_percent": 20.7}, "structure": {"cell": {"a": 7.164, "b": 4.16, "c": 7.054, "beta": 84.43}, "sites": [["Ac", "4i", 0.1488, 0, 0.728], ["O", "4i", 0.1822, 0, 0.3743], ["N", "4i", 0.0643, 0.5, 0.0537]], "relaxed_in": "r²SCAN", "starting_structure": "a calculated one from the Alexandria database"}, "ground_state": {"method": "r²SCAN", "program": "dft", "energy_above_hull_meV_per_atom": 0, "magnetic_order": "antiferromagnetic"}, "notes_on_the_results": {"notes": ["Every transition is moved up by 1.00 eV, which makes the least direct gap 2.00 eV, as in HSE06. The band gap in HSE06 is 1.96 eV, and without phonons nothing is absorbed between the two.", "The transition across r²SCAN's least direct gap is weak: its Kane energy 2|p|²/m is 0.53 eV, as a mean over polarisations. No transition at that point up to 3.0 eV higher has a mean Kane energy of 1 eV.", "Some polarisation reaches 1 per μm at 2.00 eV, and at 2.26 eV all of them do, a spread of 0.26 eV. The first polarisation lies along b and the last at 3° from c, 90° apart.", "Up to 9 eV, the mean ε₂, smoothed by 0.1 eV, has peaks of 15 at 2.4 eV, 1.1 at 4.3 eV and 3.7 at 7.3 eV.", "Light of 589 nm lies above the direct gap, so the index there is the real part of a complex one, which we haven't tested and which can change fast with the wavelength. The mean index doesn't rise from 656 nm to 486, where it is 2.93 and 1.79, so it has no Abbe number.", "Sunlight (AM1.5G) offers 15.6 mA/cm² above the band gap of 1.96 eV, of which a film 500 nm thick on a mirror, with no reflection at its front, absorbs 13.6. With only the radiative loss of a perfect absorber with that gap, a film's efficiency would be 20.7%. That is as uncertain as the absorption near the edge.", "The shift exceeds the gap that it corrects, so the strength of the absorption near the edge is uncertain. Where that absorption is strong, the index is uncertain too, even at long wavelengths. In a magnet one shift for all transitions is crude, and those within an ion's own shell, which colour many such crystals, are missing. Local fields, which are strong in a molecule or a molecular ion, would lower the index most along its bonds, and can halve the birefringence.", "The remaining notes are on the crystal's structure and ground state.", "Where a spin is spread over several atoms, as here, the gap in r²SCAN was typically about half of HSE06's in our tests."]}, "run_times": {"this_property": ["HSE06 single point with band energies (12 atoms, 36 k-points, bands at 2 k-points, spin-polarised): 43 s on 32 vCPUs (Intel Xeon).", "r²SCAN single point with independent-particle optics, 2 runs (12 atoms, 200 k-points, spin-polarised): 22 s (1 k-point for the optics, 65 empty bands) and 12 min (91 empty bands, k·p interpolation between the k-points) on 16 vCPUs (Intel Xeon).", "Together these used 3.6 vCPU-hours."]}}